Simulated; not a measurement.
{"formula": "K3PaPu2Se6", "space_group": "C2/m", "property": "plasma frequency and Fermi velocity", "method": {"name": "r²SCAN+rVV10", "program": "The DFT code and BoltzTraP2 26.3.1", "known_error": "In our tests on 28 metals, its plasma frequencies missed the measured ones by 13% in the median and were mostly too high, most of all in the magnets Fe and FeSn, at 1.7 and 2.6 times the measured."}, "notes": ["BoltzTraP2 interpolated the bands from 424 irreducible k-points. The sums over the Fermi surface are at 300 K, without spin–orbit coupling. The plasma frequency is Drude's, unscreened. All electrons are taken to have one mean free path λ, which isn't calculated. Correlations that make electrons heavier are left out.", "In reality an actinide's 5f bands are much changed by spin–orbit coupling and by correlation, which are left out, so these figures are only a rough guide wherever those bands reach the Fermi level.", "These are the figures of the magnetic order that is given, and can change much with that order.", "The remaining notes are on the crystal's structure and ground state.", "Few compounds of Pa have been made, so a missing competing phase is likelier than usual.", "A partly filled 5f shell has several states in r²SCAN, and a calculation can end in one that is up to 0.1 eV per atom above the lowest, with another gap and another ranking of the magnetic orders.", "The ground state's moments on protactinium and plutonium are the spins alone, without the orbital moments that spin–orbit coupling brings. The real moments on protactinium and plutonium, and their order, may be quite different, or they may vanish.", "r²SCAN+rVV10 can give a metal moments that are too large, or that the real one lacks, and can choose the wrong order."], "caution": "Some of these results are doubtful; see the notes after them.", "values": {"plasma_frequency_eV": 0.44, "rms_fermi_velocity_1e5_m_per_s": 0.49, "resistivity_times_mean_free_path_1e-16_ohm_m2": 140, "lowest_plasma_frequency_eV": 0.14, "highest_plasma_frequency_eV": 0.62, "resistivity_times_mean_free_path_along_best_axis_1e-16_ohm_m2": 78.2, "resistivity_times_mean_free_path_along_worst_axis_1e-16_ohm_m2": null, "spin_polarisation_of_current_percent": 100}, "structure": {"cell": {"a": 7.42, "b": 12.927, "c": 7.935, "beta": 108.32}, "sites": [["K", "2a", 0, 0, 0], ["K", "4g", 0, 0.331, 0], ["Pa", "2d", 0, 0.5, 0.5], ["Pu", "4h", 0, 0.1664, 0.5], ["Se", "4i", 0.245, 0, 0.7113], ["Se", "8j", 0.2325, 0.3378, 0.7118]], "relaxed_in": "r²SCAN+rVV10", "starting_structure": "a calculated one from the Alexandria database"}, "ground_state": {"method": "r²SCAN+rVV10", "program": "dft", "energy_above_hull_meV_per_atom": 0, "magnetic_order": "ferromagnetic", "kind_of_order_is_decided_in_this_method": false}, "notes_on_the_results": {"notes": ["The plasma frequency is 0.62 eV along a, 0.42 along b and 0.14 normal to the ab plane, with a root mean square of 0.44.", "The resistivity times λ is 78.2 × 10⁻¹⁶ Ω m² along a, 127 along b and 1200 normal to the ab plane, with a harmonic mean of 140. A product of over 999 isn't given as a value, since it is only rough, and the k-mesh's noise can make it far too low.", "The mean plasma frequency is 0.44 eV for the majority spin and 0.00 eV for the minority spin, which add in squares. In these sums the two spins have 0.93 and 0.00 states per eV and atom. With one relaxation time, the current's spin polarisation is 100%, in favour of the majority spin.", "A plasma frequency under 0.2 eV may be mostly the k-mesh's noise.", "The remaining notes are on the crystal's structure and ground state.", "The magnetic order is undecided, since the lowest states are too close to rank with confidence.", "The magnetic order is in doubt, since the runs that ranked the orders may have filled the orbitals differently.", "The ground state's Fermi level lies less than 0.1 eV above a gap of about 0.3 eV, with 1 electron between them for every 12 atoms. r²SCAN puts the filled 5f levels of protactinium and plutonium too high and the empty ones too low, which can close a gap, and then makes its magnetic order unreliable."]}, "run_times": {"this_property": ["r²SCAN+rVV10 single point with band energies, 5 runs (12 atoms, 294 k-points, spin-polarised): from 12 min (bands at 424 k-points) to 19 min (bands at 320 k-points) on 16 vCPUs (Intel Xeon), summing to 76 min.", "BoltzTraP2, band interpolation and Boltzmann transport, 3 runs (12 atoms): from 3 s (8 bands, 64 irreducible k-points) to 4 s (9 bands, 185 irreducible k-points) on 4 vCPUs (AMD EPYC), summing to 10 s.", "Together these used 20 vCPU-hours."]}}